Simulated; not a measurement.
{"material": "MgAu on ZnO(0001)", "family": "contacts to zinc oxide and gallium oxide", "design": {"semiconductor": "ZnO", "face": "(0001)", "contact": "MgAu"}, "name": "MgAu on ZnO(0001)", "semiconductor": "ZnO", "semiconductor_face": "(0001)", "contact": "MgAu", "contact_structure": "relaxed from COD 1510230", "contact_space_group": "Pm-3m", "spin": "none, so any magnetic order is left out", "terminating_element": null, "segregated_element": null, "method": "Periodic cells of alternating semiconductor and contact, each with two interfaces and its own orientation of the contact, which takes the strain. The learned potential PET-MAD chose each cell's endings and arrangement. Our DFT code then relaxed all but the semiconductor's middle in r²SCAN (PAW, 480 eV). A barrier joins r²SCAN's Fermi level to the bulk's HSE06 band edges through the electrostatic potential in that middle, with spin–orbit coupling in the valence edge. It is the named face's, and the interface energy is the mean of that face's and the opposite one's. The interface energy is against the bulk semiconductor and the strained contact, whose strain energy is the learned potential's, at the chemical potentials given, which are in the middle of any range that is left free, and against the pure element for any added atoms. That with no reservoir has each cell at the potentials that favour it least, of those that the two crystals allow. A relaxation has settled once its forces are under 0.12 eV/Å and the next step promises under 0.03 eV, or once they are under 0.35 eV/Å and two steps have gained under 0.03 eV.", "check_against_measurements": {"summary": "This method failed its comparison with measurements on such contacts. Against published electron barriers of 28 contacts on ZnO and β-Ga₂O₃, it was 0.57 eV off (root mean square), and 0.28 eV too low on average. The difference between two contacts was 0.75 eV off, which is worse than the 0.25 eV of predicting none, as it makes barriers vary with the metal far more than measured ones do. Compounds and interface energies are unchecked. That comparison came before the search was made to favour stoichiometric faces, and a rerun of most of its cases was still worse than predicting none. The calculated gaps of ZnO and β-Ga₂O₃ are only 2.50 and 4.19 eV, against a measured 3.35 (as quoted in Allen's thesis, University of Canterbury, 2008) and 4.88 (as quoted by Mock et al., Physical Review B 96, 245205, 2017), so hole barriers are probably too low. So these values are this method's, and aren't known to be a real contact's.", "properties": {}}, "notes": ["on this polar face the barrier is rough, as the potential's slope in the semiconductor's middle is followed in a straight line to the face", "every interface is clean and at 0 K; the search lets the outer 3 to 4 Å of each crystal mix, which for a reactive metal can take up most or all of the contact, as that may be only 11 Å thick", "the search is short and can miss the lowest arrangement, and the barriers have no image lowering or band bending", "the k-mesh is shifted to leave out the zone's centre, so states at a band's very edge aren't sampled; a negative barrier means that the Fermi level lies in the band, and its size is rough", "VASP supplied the band edges' small steps from the k-mesh to the true extrema, and the spin–orbit shift", "in choosing the cells, any more or less O than a stoichiometric face has was priced at whichever end of the semiconductor's range of chemical potentials favours it least", "the search could add or remove outer atoms, so the element that meets the contact needn't be the one that usually ends this face"], "caution": "Some of these results are doubtful; see the notes after them.", "electron_barrier_eV": -0.69, "hole_barrier_eV": 3.19, "hse06_band_gap_eV": 2.5, "interface_energy_J_per_m2": -0.86, "interface_energy_with_no_reservoir_J_per_m2": 0.14, "values_are": "means over the cells", "cells_without_a_result": 0, "barrier_standard_error_eV": 0.27, "barrier_standard_error_is": "from the 0.27 eV by which such a contact's cells usually scatter", "chemical_potentials_against_the_elements_eV": {"Zn": -1.64, "O": -1.64, "Mg": -0.61, "Au": -0.61}, "cells": [{"contact_face": "(111)", "contact_strains_percent": [6.9, 6.9], "area_angstrom2": 63.6, "formula": "Au21Mg26O63Zn60", "electron_barrier_eV": -0.69, "hole_barrier_eV": 3.19, "interface_energy_J_per_m2": -0.86, "rough_electron_barrier_at_the_opposite_face_eV": 0.35, "depth_of_the_deepest_atom_whose_bonding_differs_from_the_bulks_angstrom": 5.1, "k_mesh": [4, 4, 1], "largest_force_eV_per_angstrom": 0.088, "relaxation_settled": true, "thickest_mixed_layer_angstrom": 3.2, "contact_atoms": 47, "contact_atoms_over_3.6_angstrom_from_the_semiconductors": 24, "structure_from_the_learned_potential": {"lattice_angstrom": [[-1.619, 8.415, 0.0], [-6.478, -5.61, 0.0], [0.284, 4.88, 37.392]], "species": ["Au", "Au", "Au", "Mg", "Mg", "Mg", "Au", "Au", "Au", "Mg", "Mg", "Mg", "O", "O", "O", "O", "O", "O", "O", "Mg", "Zn", "Zn", "Zn", "Zn", "Zn", "Zn", "O", "O", "O", "O", "O", "O", "O", "Zn", "Zn", "Zn", "Zn", "Zn", "Zn", "Zn", "O", "O", "O", "O", "O", "O", "O", "Zn", "Zn", "Zn", "Zn", "Zn", "Zn", "Zn", "O", "O", "O", "O", "O", "O", "O", "Zn", "Zn", "Zn", "Zn", "Zn", "Zn", "Zn", "O", "O", "O", "O", "O", "O", "O", "Zn", "Zn", "Zn", "Zn", "Zn", "Zn", "Zn", "O", "O", "O", "O", "O", "O", "O", "Zn", "Zn", "Zn", "Zn", "Zn", "Zn", "Zn", "O", "O", "O", "O", "O", "O", "O", "Zn", "Zn", "Zn", "Zn", "Zn", "Zn", "Zn", "Zn", "Zn", "Zn", "Zn", "O", "O", "O", "Zn", "O", "Zn", "O", "Zn", "O", "O", "O", "Mg", "O", "Mg", "O", "Mg", "Mg", "O", "Zn", "Zn", "O", "O", "Zn", "O", "Zn", "Mg", "Mg", "Zn", "Au", "Au", "Mg", "Au", "Au", "Au", "Au", "Mg", "Mg", "Mg", "Au", "Au", "Au", "Mg", "Mg", "Mg", "Au", "Au", "Au", "Mg", "Mg", "Mg", "Au", "Au", "Au", "Mg", "Mg", "Mg"], "cartesian_positions_angstrom": [[-5.112, -3.398, -15.357], [-3.776, 1.671, -14.594], [-2.284, 6.269, -14.647], [-6.131, -0.249, -14.285], [-4.238, 4.397, -13.968], [-1.161, 0.592, -14.197], [-6.556, 2.607, -13.734], [-3.486, -1.11, -13.685], [-1.509, 3.346, -13.476], [-5.409, -2.928, -12.675], [-4.691, 1.112, -11.96], [-1.666, 6.578, -11.97], [-6.446, 0.186, -10.969], [-3.094, 5.684, -10.836], [-1.679, 8.258, -10.791], [-4.864, -2.887, -10.814], [-4.783, 2.737, -10.776], [-3.427, 0.113, -10.736], [-1.517, 2.802, -10.751], [-4.744, 4.667, -10.28], [-4.954, -1.022, -10.135], [-6.5, -3.892, -10.138], [-1.833, -0.862, -10.133], [-1.546, 4.614, -10.116], [-6.453, 2.012, -9.987], [-3.084, 1.968, -10.003], [-4.83, 4.677, -8.276], [-4.895, -0.961, -8.182], [-1.674, -0.922, -8.171], [-6.461, -3.779, -8.169], [-6.472, 1.891, -8.071], [-1.594, 4.684, -8.162], [-3.216, 1.891, -8.068], [-4.826, -2.849, -7.552], [-3.243, 5.61, -7.551], [-1.672, 8.393, -7.486], [-6.471, 0.003, -7.48], [-3.292, -0.001, -7.501], [-1.562, 2.812, -7.486], [-4.836, 2.862, -7.491], [-4.851, -2.81, -5.575], [-6.476, 0.002, -5.524], [-3.252, -0.003, -5.536], [-4.854, 2.819, -5.53], [-0.01, -0.004, -5.526], [-1.606, 2.811, -5.525], [-3.24, 5.612, -5.575], [-6.464, -3.74, -4.9], [-1.629, 4.682, -4.899], [-4.863, -0.951, -4.899], [-6.474, 1.877, -4.901], [-1.632, -0.941, -4.901], [-3.234, 1.87, -4.904], [-4.853, 4.687, -4.898], [-6.478, -3.74, -2.929], [-1.619, 4.675, -2.929], [-4.858, -0.935, -2.929], [-6.478, 1.87, -2.929], [-1.619, -0.935, -2.929], [-3.239, 1.87, -2.929], [-4.858, 4.675, -2.929], [-4.858, -2.805, -2.296], [-6.478, 0.0, -2.296], [-3.239, 0.0, -2.296], [-4.858, 2.805, -2.296], [0.0, 0.0, -2.296], [-1.619, 2.805, -2.296], [-3.239, 5.61, -2.296], [-4.858, -2.805, -0.316], [-6.478, 0.0, -0.316], [-3.239, 0.0, -0.316], [-4.858, 2.805, -0.316], [0.0, 0.0, -0.316], [-1.619, 2.805, -0.316], [-3.239, 5.61, -0.316], [-6.478, -3.74, 0.316], [-1.619, 4.675, 0.316], [-4.858, -0.935, 0.316], [-6.478, 1.87, 0.316], [-1.619, -0.935, 0.316], [-3.239, 1.87, 0.316], [-4.858, 4.675, 0.316], [-6.478, -3.74, 2.296], [-1.619, 4.675, 2.296], [-4.858, -0.935, 2.296], [-6.478, 1.87, 2.296], [-1.619, -0.935, 2.296], [-3.239, 1.87, 2.296], [-4.858, 4.675, 2.296], [-4.858, -2.805, 2.929], [-6.478, 0.0, 2.929], [-3.239, 0.0, 2.929], [-4.858, 2.805, 2.929], [0.0, 0.0, 2.929], [-1.619, 2.805, 2.929], [-3.239, 5.61, 2.929], [-4.868, -2.814, 4.965], [-6.472, 0.011, 4.897], [-3.245, 0.007, 4.924], [-4.857, 2.796, 4.919], [-0.006, 0.025, 4.96], [-1.617, 2.778, 4.916], [-3.245, 5.612, 4.891], [-6.482, -3.731, 5.578], [-1.617, 4.686, 5.611], [-4.854, -0.925, 5.516], [-6.476, 1.878, 5.514], [-1.634, -0.936, 5.504], [-3.259, 1.862, 5.546], [-4.849, 4.654, 5.507], [-1.657, 3.14, 7.618], [-6.712, -0.136, 7.705], [-3.213, 0.028, 8.205], [-2.997, 5.449, 7.725], [-4.788, 4.645, 7.523], [-6.473, 1.821, 7.531], [-1.667, -1.022, 7.518], [-1.654, 8.3, 8.084], [-6.539, -3.692, 7.791], [-4.729, -2.746, 8.068], [-4.882, -0.864, 7.543], [-4.876, 2.785, 8.23], [-3.201, 1.914, 7.577], [-1.585, 4.679, 8.939], [-1.72, 8.385, 10.063], [-6.602, -3.666, 10.035], [-4.884, -2.722, 10.043], [-4.803, -0.932, 10.827], [-4.911, 2.876, 10.215], [-1.589, 4.709, 10.834], [-3.344, 1.919, 10.988], [-3.222, 0.07, 10.209], [-1.629, -0.838, 11.079], [-6.613, 2.108, 11.007], [-6.402, 0.134, 11.267], [-1.515, 2.722, 11.199], [-5.11, 4.705, 11.066], [-3.309, 5.525, 11.371], [-3.036, -0.166, 13.303], [-6.114, 0.462, 13.212], [-1.093, 2.308, 13.103], [-6.172, 3.558, 13.232], [-1.923, 7.967, 13.354], [-4.654, -2.254, 13.314], [-3.413, 5.576, 13.356], [-3.975, 2.196, 13.736], [-6.881, -1.362, 14.955], [-1.896, 0.554, 15.509], [-4.971, 4.427, 15.359], [-4.164, -1.275, 15.818], [-7.287, 2.606, 15.888], [-2.653, 3.204, 15.965], [-3.305, 6.367, 17.014], [-4.866, 1.331, 16.552], [-6.582, -3.254, 17.079], [-7.247, -0.264, 17.571], [-2.433, 0.703, 18.133], [-5.568, 4.692, 17.931], [-4.784, -1.043, 18.462], [-7.841, 2.564, 18.579], [-3.044, 3.663, 18.571], [-3.06, 6.204, 19.818], [-5.184, 1.712, 19.28], [-6.379, -3.157, 19.837], [-6.913, -0.414, 20.454], [-1.811, 0.494, 20.762], [-5.198, 4.301, 20.551], [-4.12, -1.177, 21.073], [-7.379, 2.452, 21.337], [-2.649, 3.211, 21.186]]}, "structure_relaxed_in_r2scan": {"lattice_angstrom": [[-1.619, 8.415, 0.0], [-6.478, -5.61, 0.0], [0.196, 4.865, 37.405]], "species": ["Au", "Au", "Au", "Mg", "Mg", "Mg", "Au", "Au", "Au", "Mg", "Mg", "Mg", "O", "O", "O", "O", "O", "O", "O", "Mg", "Zn", "Zn", "Zn", "Zn", "Zn", "Zn", "O", "O", "O", "O", "O", "O", "O", "Zn", "Zn", "Zn", "Zn", "Zn", "Zn", "Zn", "O", "O", "O", "O", "O", "O", "O", "Zn", "Zn", "Zn", "Zn", "Zn", "Zn", "Zn", "O", "O", "O", "O", "O", "O", "O", "Zn", "Zn", "Zn", "Zn", "Zn", "Zn", "Zn", "O", "O", "O", "O", "O", "O", "O", "Zn", "Zn", "Zn", "Zn", "Zn", "Zn", "Zn", "O", "O", "O", "O", "O", "O", "O", "Zn", "Zn", "Zn", "Zn", "Zn", "Zn", "Zn", "O", "O", "O", "O", "O", "O", "O", "Zn", "Zn", "Zn", "Zn", "Zn", "Zn", "Zn", "Zn", "Zn", "Zn", "Zn", "O", "O", "O", "Zn", "O", "Zn", "O", "Zn", "O", "O", "O", "Mg", "O", "Mg", "O", "Mg", "Mg", "O", "Zn", "Zn", "O", "O", "Zn", "O", "Zn", "Mg", "Mg", "Zn", "Au", "Au", "Mg", "Au", "Au", "Au", "Au", "Mg", "Mg", "Mg", "Au", "Au", "Au", "Mg", "Mg", "Mg", "Au", "Au", "Au", "Mg", "Mg", "Mg", "Au", "Au", "Au", "Mg", "Mg", "Mg"], "cartesian_positions_angstrom": [[-5.075, -3.375, -15.361], [-3.776, 1.672, -14.617], [-2.277, 6.179, -14.647], [-6.086, -0.235, -14.327], [-4.241, 4.367, -13.958], [-1.142, 0.561, -14.29], [-6.564, 2.6, -13.743], [-3.487, -1.128, -13.687], [-1.519, 3.321, -13.557], [-5.424, -2.94, -12.683], [-4.686, 1.117, -11.966], [-1.67, 6.606, -11.965], [-6.461, 0.186, -10.94], [-3.093, 5.697, -10.816], [-1.684, 8.252, -10.744], [-4.881, -2.892, -10.809], [-4.785, 2.728, -10.742], [-3.441, 0.118, -10.697], [-1.519, 2.805, -10.672], [-4.748, 4.669, -10.296], [-4.971, -1.026, -10.148], [-6.5, -3.893, -10.129], [-1.842, -0.857, -10.126], [-1.545, 4.63, -10.117], [-6.452, 2.004, -9.976], [-3.095, 1.966, -9.983], [-4.831, 4.68, -8.276], [-4.9, -0.965, -8.175], [-1.681, -0.922, -8.146], [-6.458, -3.784, -8.139], [-6.472, 1.889, -8.048], [-1.595, 4.688, -8.139], [-3.219, 1.891, -8.031], [-4.825, -2.847, -7.559], [-3.244, 5.61, -7.558], [-1.675, 8.388, -7.489], [-6.47, 0.002, -7.481], [-3.301, -0.002, -7.506], [-1.56, 2.816, -7.495], [-4.84, 2.868, -7.495], [-4.848, -2.813, -5.568], [-6.476, 0.0, -5.513], [-3.256, -0.005, -5.526], [-4.855, 2.821, -5.52], [-0.012, -0.007, -5.515], [-1.604, 2.81, -5.517], [-3.24, 5.61, -5.567], [-6.463, -3.742, -4.91], [-1.629, 4.682, -4.909], [-4.864, -0.953, -4.906], [-6.474, 1.877, -4.91], [-1.635, -0.942, -4.91], [-3.232, 1.871, -4.917], [-4.852, 4.688, -4.904], [-6.478, -3.74, -2.929], [-1.619, 4.675, -2.929], [-4.858, -0.935, -2.929], [-6.478, 1.87, -2.929], [-1.619, -0.935, -2.929], [-3.239, 1.87, -2.929], [-4.858, 4.675, -2.929], [-4.858, -2.805, -2.296], [-6.478, 0.0, -2.296], [-3.239, 0.0, -2.296], [-4.858, 2.805, -2.296], [0.0, 0.0, -2.296], [-1.619, 2.805, -2.296], [-3.239, 5.61, -2.296], [-4.858, -2.805, -0.316], [-6.478, 0.0, -0.316], [-3.239, 0.0, -0.316], [-4.858, 2.805, -0.316], [0.0, 0.0, -0.316], [-1.619, 2.805, -0.316], [-3.239, 5.61, -0.316], [-6.478, -3.74, 0.316], [-1.619, 4.675, 0.316], [-4.858, -0.935, 0.316], [-6.478, 1.87, 0.316], [-1.619, -0.935, 0.316], [-3.239, 1.87, 0.316], [-4.858, 4.675, 0.316], [-6.478, -3.74, 2.296], [-1.619, 4.675, 2.296], [-4.858, -0.935, 2.296], [-6.478, 1.87, 2.296], [-1.619, -0.935, 2.296], [-3.239, 1.87, 2.296], [-4.858, 4.675, 2.296], [-4.858, -2.805, 2.929], [-6.478, 0.0, 2.929], [-3.239, 0.0, 2.929], [-4.858, 2.805, 2.929], [0.0, 0.0, 2.929], [-1.619, 2.805, 2.929], [-3.239, 5.61, 2.929], [-4.871, -2.817, 4.956], [-6.482, 0.001, 4.894], [-3.251, 0.003, 4.912], [-4.862, 2.791, 4.908], [-0.004, 0.026, 4.951], [-1.618, 2.763, 4.899], [-3.243, 5.611, 4.884], [-6.486, -3.73, 5.604], [-1.62, 4.67, 5.62], [-4.86, -0.927, 5.529], [-6.478, 1.87, 5.518], [-1.637, -0.934, 5.504], [-3.258, 1.861, 5.556], [-4.848, 4.654, 5.509], [-1.654, 3.138, 7.647], [-6.652, -0.104, 7.803], [-3.198, 0.036, 8.24], [-3.032, 5.463, 7.769], [-4.804, 4.647, 7.511], [-6.468, 1.834, 7.524], [-1.673, -1.019, 7.505], [-1.659, 8.294, 8.096], [-6.538, -3.7, 7.776], [-4.735, -2.744, 8.086], [-4.863, -0.857, 7.541], [-4.868, 2.79, 8.25], [-3.202, 1.912, 7.57], [-1.591, 4.72, 8.925], [-1.723, 8.352, 10.057], [-6.577, -3.706, 10.104], [-4.884, -2.722, 10.04], [-4.79, -0.944, 10.857], [-4.89, 2.873, 10.21], [-1.586, 4.71, 10.85], [-3.346, 1.914, 11.023], [-3.226, 0.071, 10.216], [-1.636, -0.847, 11.112], [-6.598, 2.118, 11.017], [-6.392, 0.138, 11.259], [-1.512, 2.72, 11.201], [-5.109, 4.697, 11.095], [-3.305, 5.516, 11.398], [-2.978, -0.197, 13.341], [-6.15, 0.466, 13.219], [-1.09, 2.288, 13.117], [-6.125, 3.535, 13.24], [-1.908, 7.995, 13.358], [-4.582, -2.263, 13.313], [-3.34, 5.564, 13.406], [-3.989, 2.125, 13.803], [-6.898, -1.391, 14.903], [-1.857, 0.564, 15.55], [-4.93, 4.445, 15.375], [-4.175, -1.262, 15.831], [-7.226, 2.688, 15.889], [-2.644, 3.202, 16.02], [-3.296, 6.384, 16.973], [-4.794, 1.357, 16.594], [-6.5, -3.249, 17.003], [-7.26, -0.219, 17.536], [-2.459, 0.699, 18.173], [-5.522, 4.777, 17.929], [-4.858, -1.023, 18.436], [-7.891, 2.588, 18.566], [-3.053, 3.681, 18.594], [-3.077, 6.21, 19.845], [-5.197, 1.738, 19.287], [-6.373, -3.161, 19.817], [-6.973, -0.432, 20.372], [-1.834, 0.456, 20.786], [-5.226, 4.35, 20.527], [-4.151, -1.144, 21.029], [-7.38, 2.453, 21.276], [-2.699, 3.148, 21.17]]}}], "notes_on_the_results": {"notes": ["in cell 1 one or more of the contact's atoms have at least four O neighbours, as in their oxide, which the mixed layer's thickness can miss; the barrier is that of this reacted interface", "at electron barriers under 0.37 eV the Fermi level is inside r²SCAN's own conduction band, whose electrons may hold the barrier up", "in its cell the two crystals have mixed, so the interface isn't abrupt: the barrier there is that of the mixed layer found, and not of the contact's own crystal and face, and the interface energy includes the heat of that reaction, as far as this thin cell and short search let it go", "the search could add or remove atoms at the chemical potentials given, as if from a reservoir, and the interface energy includes what that gained; had the two crystals been their only source, with pure elements left over, the same cells would give 0.14 J/m², or less if those elements reacted in turn"]}, "run_times": ["structure search with the learned potential PET-MAD (170 atoms): 827 s on 16 vCPUs (AMD EPYC).", "r²SCAN relaxation in our DFT code (170 atoms): 206 s on 16 vCPUs (Intel Xeon).", "r²SCAN single point in our DFT code (170 atoms): 1,228 s on 16 vCPUs (Intel Xeon)."]}